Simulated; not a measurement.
{"formula": "Cd3Zn2TeSe4", "space_group": "Imm2", "property": "lattice thermal conductivity", "of": {"temperature_K": 600}, "method": {"name": "the phonons' Boltzmann equation with three-phonon, four-phonon and isotope scattering, and wave-like tunnelling between branches, on forces from r²SCAN+rVV10", "program": "The DFT code, phono3py 4.13 and FourPhonon 1.3, with our own scripts for the force constants", "known_error": "In our tests near 300 K, some in PBEsol, crystals that were too anharmonic for this method or had imaginary modes came out at 0.3 to 4 times the measured value."}, "notes": ["Cd and Zn are ordered here on sites with like surroundings, over which a real sample may mix them at random. The conductivity is the ordered model's. Scattering by disorder is left out, so the disordered alloy's may be several times lower, above all where it mixes unlike masses.", "An element's sites are numbered in the order in which the structure lists them.", "Wavevectors q are in the reciprocal axes of the conventional cell. After ≡ comes the shortest equivalent one.", "The values leave out spin–orbit coupling.", "The remaining notes are on the crystal's structure and ground state.", "Without spin–orbit coupling, a narrow gap in r²SCAN+rVV10 of a compound of Sb, Te, Hg or Tl can be too wide as well as too narrow."], "caution": "Some of these results are doubtful; see the notes after them.", "values": {"conductivity_W_per_m_K": null}, "structure": {"cell": {"a": 4.215, "b": 21.477, "c": 5.929}, "sites": [["Cd", "2a", 0, 0, 0], ["Cd", "4d", 0, 0.3863, 0.0332], ["Zn", "4d", 0, 0.2042, 0.0311], ["Te", "2b", 0, 0.5, 0.804], ["Se", "4d", 0, 0.1101, 0.8001], ["Se", "4d", 0, 0.2904, 0.7558]], "relaxed_in": "r²SCAN+rVV10", "starting_structure": "a calculated one, made by putting other elements into a structure from the Materials Project or the Crystallography Open Database and relaxing it with the learned potential PET-OMat"}, "ground_state": {"method": "r²SCAN+rVV10", "program": "dft", "energy_above_hull_meV_per_atom": 29, "magnetic_order": "none"}, "notes_on_the_results": {"notes": ["The conductivity isn't settled, since in displacements as large as thermal motion's at 600 K the cubic forces are 31.4% of the harmonic ones, and we trust force constants of the lattice at rest only up to 30%. Its phonons' widths are on average 5.8% of their frequencies. The fitted force constants give no imaginary phonon.", "The solution itself came to 1.33 W/(m K), as a mean over directions. That and the figures below may be far off, and count as no values. In our tests, crystals that were too anharmonic mostly came out at 0.4 to 0.9 times their measured conductivities, but CuI at 4 times. The force constants were fitted to the forces in 142 randomly displaced supercells, with Born charges found by perturbation theory with r²SCAN.", "By direction, the solution came to 1.51 W/(m K) along a, 1.19 along b and 1.28 along c.", "The heat capacity is 1.53 MJ/(m³ K). In displacements as large as classical thermal motion's, the cubic forces are 31% of the harmonic ones. The strongest bonds set that figure, which says little of a loosely held atom. Over all the modes, most of which carry little heat, the phonons' widths are on average 5.8% of their frequencies, and would be 3.6% without four-phonon scattering. Four-phonon collisions make 31% of the scattering of those that carry the heat.", "Half of the heat is carried by phonons below 24 cm⁻¹, and nine tenths below 92, in a spectrum that reaches 229. Half is carried by free paths of over 38 nm, in modes that hold 0.52% of the heat capacity. Half is carried by phonons that are faster than 1.8 km/s, and half by those that live longer than 19 ps. These medians follow whichever modes still carry the heat, so more scattering can raise them.", "By frequency, in steps of 20 cm⁻¹ from zero, the shares of the heat are 34, 36, 9, 7, 6 and 4%, with 3% above 120. By branch, counted from the lowest at each wavevector, the first 6 carry 26, 26, 14, 4, 3 and 2%, and the other 24 together 25%.", "These are the 8 modes with the largest shares of the heat on this mesh of 990 wavevectors, each with its number of equivalent wavevectors, its frequency, speed and lifetime, and their joint share: branch 3 at q = (0, 1/3, 0), ×2, 21 cm⁻¹, 3.9 km/s, 41 ps, 3.1%; branch 3 at q = (0, 0, 1/11), ×2, 17 cm⁻¹, 3.3 km/s, 56 ps, 3.1%; branch 1 at q = (0, 0, 1/11), ×2, 10 cm⁻¹, 2.0 km/s, 160 ps, 3.1%; branch 3 at q = (1/15, 0, 0), ×2, 20 cm⁻¹, 3.6 km/s, 37 ps, 2.5%; branch 2 at q = (0, 0, 1/11), ×2, 10 cm⁻¹, 1.9 km/s, 120 ps, 2.3%; branch 1 at q = (1/15, 1/3, 1/11), ×8, 13 cm⁻¹, 1.6 km/s, 54 ps, 2.1%; branch 2 at q = (1/15, 1/3, 0), ×4, 16 cm⁻¹, 1.9 km/s, 61 ps, 2.0%; branch 1 at q = (1/15, 1/3, 0), ×4, 14 cm⁻¹, 1.9 km/s, 63 ps, 2.0%. The modes nearest Γ also stand for the longer waves that the mesh misses, so their shares, and those of the lowest frequencies, depend on the mesh. The four-phonon rates are sampled at random, so the lifetime and share of a mode that is scattered mostly that way can be far off.", "It would be 49% higher without four-phonon scattering, the same with one isotope of each element, and 1% lower by relaxation times, which treat every collision as resisting the flow. Tunnelling between modes gives 13% of it, or 0.17 W/(m K), which is left out of the shares of the heat above. Our own correction for the longest sound waves, which phono3py's mesh samples poorly, gives 13% of the conductivity. In grains of 100 nm, whose walls scatter every phonon, it is 0.95 W/(m K), or 71% as much. Of the heat in those grains, tunnelling aside, half is carried below 33 cm⁻¹ and nine tenths below 100, and the lowest three branches carry 52%. With the bulk crystal's tunnelling, the conductivity within such a grain is 1.18 W/(m K) along a, 0.83 along b and 0.85 along c. Tunnelling isn't calculated again for the mean values without four-phonon scattering, with one isotope of each element and in grains, but is held at 0.17 W/(m K).", "By the fitted force constants, the lowest optical mode at Γ is 29 cm⁻¹, moving the atoms mostly along a, with 52% of its kinetic energy on Cd (39% on Cd1 and 12% on Cd2), 34% on Te and 10% on Se; and the lowest mode of the waves that double the cell, at the zone-boundary point q = (0, 0, 1) ≡ (0, 1, 0), is 20 cm⁻¹, moving the atoms mostly along a, with 51% of its kinetic energy on Cd (33% on Cd1 and 18% on Cd2), 34% on Te and 13% on Se (12% on Se1). Under 40 cm⁻¹ the fit can be off by tens of cm⁻¹, and can hide a weak instability.", "At 600 K its phonons are strongly damped. Heat then also shifts their frequencies, which is left out, and can change the value by a third or more.", "A separate calculation of its harmonic spectrum, by frozen waves, found no imaginary mode at its own wavevectors."]}, "run_times": {"this_property": ["Drawing of randomly displaced supercells: 2 s on 4 vCPUs (AMD EPYC).", "r²SCAN+rVV10 single point, 146 runs: from 8 s (30 atoms, 8 k-points) to 50 s (50 atoms, 16 k-points) on 16 vCPUs (AMD EPYC), summing to 47 min.", "r²SCAN DFPT permittivity and Born charges with their ground state (10 atoms, 80 k-points, further k-points of its own for the field's response): 2.6 min on 4 vCPUs (Intel Xeon 6975P-C).", "phono3py and FourPhonon, phonon Boltzmann transport with three-phonon scattering and randomly sampled four-phonon processes, after a fit of force constants to given forces (10 atoms, 990 three-phonon q-points): 3.2 min on 16 vCPUs (Intel Xeon).", "Together these used 13 vCPU-hours."]}}